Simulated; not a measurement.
{"material": "amorphous SiO₂/largely crystalline HfO₂ with an oxide layer of 75% Na and 25% Li", "family": "dipole layers between amorphous silica and largely crystalline hafnia", "design": {"dopant": "Li", "codopant": "Na", "share": 75}, "added_cations_1e14_per_cm2": {"Li": 1.81, "Na": 5.44}, "method": "Learned potentials made this structure. NEP89 quenched the two films, and PET-MAD relaxed them, and then, with every mass set to 25 u, melted the middle of the stack at 5000 K, held it at 3200 K for 4.5 ps, cooled it to 1400 K in 9 ps and then to 100 K, and relaxed it. r²SCAN at 500 eV (PAW, Γ point, dipole correction) then relaxed it for up to 12 steps, towards 0.12 eV/Å. Atoms tagged 0 stayed where the potentials put them, and those tagged 2 moved as one body. The undoped stacks' and crystalline oxides' values were calculated beforehand in the DFT code, with the same PAW files. A threshold shift is the vacuum step of a blank, which is the same stack with a layer of HfO₂, less this stack's.", "check_against_measurements": "This method missed its check: for six elements, differences between mean shifts were 0.32 V off, where 0.25 was allowed and predicting no change gives 0.44. That supports a large change's direction, and not its size. The other quantities are unchecked. No measured shift was compared for Li. No measured shift was compared for Na.", "limits": "There is no silicon channel, gate metal or fixed charge, and the layer was put at the interface by hand. The potentials have no explicit long-range electrostatics. PET-MAD's energies favour large dipoles more than r²SCAN's do, so it probably exaggerates differences between layers. The slab's free faces can set its gap. The melt's height is fixed by an assumed volume for each oxide, which the added thickness mostly repeats.", "note": "This is one small glass. Its step scatters from glass to glass by 0.6 to 1.2 V, depending on the layer, so only the mean of many is a prediction. A state's shares are as the DFT code divides it among the atoms, and another division would give other shares.", "zero_of_the_shifts": "The blank only adds HfO₂ to HfO₂, which should shift nothing, yet its vacuum step lies 0.26 ± 0.05 V from that of the stack with no layer, for an unknown cause. So the zero of these shifts is unsure by about that much, and those from the blank were mostly more negative than the measured ones.", "threshold_shift_of_all_cells_V": {"mean": -1.454, "standard_error": 0.088, "cells": 125, "mean_from_the_stack_with_no_layer": -1.189}, "r2SCAN": {"vacuum_step_hafnia_less_silica_eV": -0.4, "slab_gap_eV": 4.014, "highest_filled_state_shares": {"O": 0.93, "Si": 0.05, "Hf": 0.0, "Na": 0.01, "Li": 0.01}, "lowest_empty_state_shares": {"O": 0.48, "Si": 0.04, "Hf": 0.45, "Na": 0.03, "Li": 0.0}, "threshold_shift_V": -1.296, "largest_force_left_eV_per_angstrom": 0.249, "dopants": {"Li": {"effective_coordination_number": 2.79, "oxygen_bond_angstrom": 1.958, "share_of_its_oxygens_on_Si": 1.0, "share_of_its_oxygens_on_Hf": 0.0}, "Na": {"effective_coordination_number": 4.37, "oxygen_bond_angstrom": 2.332, "share_of_its_oxygens_on_Si": 0.76, "share_of_its_oxygens_on_Hf": 0.48}}, "Si_O_Si_bridges": 41, "oxygens_on_one_Si": 14, "O_O_bonds": 0}, "structure_from_the_learned_potentials": {"cell_angstrom": [10.5, 10.5, 28.0], "elements": "O O O O O Si Si O O O O O O O Si O O Si O O O Si Si Si Si O O Si O O O Si O Si O O O O O O O Si O O O Si O Si O O Si Si O O Si O Si O O Si Si O O O Si O Si O O Si O Si O O O O Hf Hf O Hf Hf O O O O O O O O Hf O O Hf Hf O Hf O Hf Hf O O O Hf O Hf Hf O Hf O Hf O O O O Hf O Hf Hf O Hf O Hf O Hf O O O O O O O O O O O O O O O Hf Hf Hf O O O Na Na O Na Na Li Na Na O O Li", "tags": "000100001100000111100001011101001111100100100110101111101101001110011110211212212211111222212122211111211222112122121222111211122212112221212112111111111111", "positions_angstrom": [[8.595, 2.858, 5.274], [7.49, 2.323, 7.584], [4.572, 2.184, 7.868], [4.229, 7.458, 12.879], [8.938, 7.068, 8.525], [7.246, 3.088, 6.175], [4.482, 1.883, 6.279], [7.182, 4.684, 6.457], [7.636, 3.514, 11.88], [4.586, 0.239, 9.651], [0.291, 10.341, 7.938], [3.583, 8.041, 5.822], [9.866, 8.601, 6.232], [5.073, 6.066, 6.386], [10.054, 2.414, 5.876], [10.194, 4.153, 11.569], [2.236, 4.179, 11.861], [4.64, 1.808, 9.43], [3.434, 2.491, 10.287], [5.875, 2.416, 5.595], [7.478, 7.368, 6.423], [3.532, 6.531, 6.426], [8.811, 2.454, 8.506], [4.151, 8.728, 12.002], [6.568, 6.095, 6.96], [8.729, 3.723, 9.443], [1.354, 8.026, 16.543], [8.27, 7.011, 16.603], [2.935, 6.519, 7.946], [3.66, 5.026, 9.829], [10.207, 0.818, 5.538], [3.209, 9.513, 6.409], [4.957, 3.896, 11.93], [9.338, 9.919, 12.043], [3.878, 10.187, 14.759], [2.844, 9.758, 12.285], [8.923, 1.136, 9.393], [2.65, 5.409, 5.612], [6.499, 6.269, 8.581], [6.02, 2.283, 10.188], [4.184, 0.282, 6.034], [2.167, 3.931, 6.153], [1.148, 5.616, 9.901], [8.343, 9.506, 8.051], [10.048, 2.59, 7.486], [7.706, 6.837, 9.6], [6.043, 1.662, 12.852], [9.527, 10.202, 8.948], [8.284, 5.807, 10.766], [0.786, 3.398, 5.45], [3.6, 3.932, 11.044], [2.648, 10.439, 13.746], [9.945, 9.653, 10.432], [5.581, 8.602, 8.417], [0.977, 5.214, 11.532], [2.064, 4.099, 7.787], [4.334, 9.239, 9.068], [3.845, 8.374, 10.395], [1.741, 9.798, 5.814], [8.713, 4.274, 10.942], [8.673, 8.107, 7.256], [3.147, 9.31, 8.012], [0.836, 6.408, 12.494], [5.451, 9.723, 12.115], [6.601, 0.093, 12.831], [3.262, 2.797, 5.748], [2.335, 5.307, 8.858], [7.179, 7.958, 10.548], [10.166, 0.514, 12.913], [6.182, 2.823, 11.73], [9.378, 8.507, 12.724], [0.245, 10.005, 6.348], [3.96, 2.709, 22.66], [5.289, 2.773, 19.124], [8.943, 6.222, 15.309], [1.518, 2.708, 22.72], [2.175, 1.087, 18.606], [2.668, 4.458, 22.295], [9.168, 7.957, 20.706], [5.88, 0.874, 18.408], [0.079, 6.207, 21.196], [9.208, 9.713, 22.656], [8.0, 5.933, 17.773], [9.266, 8.219, 17.106], [0.039, 10.018, 19.03], [5.253, 9.532, 19.095], [8.394, 3.47, 16.622], [9.208, 2.712, 22.658], [6.766, 2.71, 22.713], [2.666, 0.958, 22.294], [6.447, 0.96, 20.895], [7.676, 2.25, 18.766], [7.914, 4.459, 22.287], [7.236, 4.118, 18.07], [1.518, 9.706, 22.719], [0.081, 2.709, 21.19], [9.17, 0.966, 20.702], [9.659, 4.341, 15.503], [9.225, 1.044, 18.428], [3.849, 0.754, 17.645], [7.854, 0.092, 11.776], [7.087, 10.072, 14.245], [2.667, 7.956, 22.296], [1.392, 0.789, 16.788], [0.276, 1.008, 14.849], [5.329, 6.21, 21.186], [6.443, 4.46, 20.896], [7.914, 7.959, 22.288], [7.697, 10.243, 18.265], [1.107, 4.538, 18.491], [3.92, 0.96, 20.708], [9.297, 0.592, 16.267], [6.767, 6.21, 22.712], [3.96, 9.712, 22.666], [7.62, 9.891, 16.211], [3.918, 7.964, 20.709], [0.453, 8.129, 18.246], [7.917, 0.96, 22.286], [1.196, 0.959, 20.904], [0.082, 9.707, 21.189], [5.218, 6.204, 19.075], [4.207, 4.464, 18.536], [0.184, 2.552, 18.986], [5.33, 2.709, 21.187], [7.022, 7.929, 16.121], [10.291, 2.865, 14.387], [5.562, 4.283, 17.076], [1.194, 4.46, 20.909], [1.52, 6.207, 22.726], [3.963, 6.21, 22.662], [6.232, 0.777, 16.491], [6.768, 9.71, 22.714], [4.17, 8.226, 16.699], [2.416, 9.205, 18.548], [9.165, 4.466, 20.703], [3.916, 4.464, 20.706], [9.208, 6.209, 22.667], [0.189, 6.271, 19.054], [1.195, 7.954, 20.907], [2.693, 9.524, 16.39], [5.329, 9.711, 21.19], [4.139, 7.915, 18.603], [1.425, 9.69, 14.586], [6.445, 7.961, 20.897], [0.687, 4.57, 16.621], [6.82, 9.992, 9.809], [4.651, 1.79, 15.316], [2.145, 1.467, 13.822], [0.909, 2.268, 12.134], [5.229, 7.905, 14.771], [8.094, 7.402, 12.096], [1.166, 8.254, 11.309], [0.263, 7.624, 14.363], [2.632, 3.108, 18.493], [2.712, 5.805, 18.334], [5.024, 6.95, 9.577]]}, "structure_after_r2SCAN": {"cell_angstrom": [10.5, 10.5, 28.0], "elements": "O O O O O Si Si O O O O O O O Si O O Si O O O Si Si Si Si O O Si O O O Si O Si O O O O O O O Si O O O Si O Si O O Si Si O O Si O Si O O Si Si O O O Si O Si O O Si O Si O O O O Hf Hf O Hf Hf O O O O O O O O Hf O O Hf Hf O Hf O Hf Hf O O O Hf O Hf Hf O Hf O Hf O O O O Hf O Hf Hf O Hf O Hf O Hf O O O O O O O O O O O O O O O Hf Hf Hf O O O Na Na O Na Na Li Na Na O O Li", "tags": "000100001100000111100001011101001111100100100110101111101101001110011110211212212211111222212122211111211222112122121222111211122212112221212112111111111111", "positions_angstrom": [[8.595, 2.858, 5.274], [7.49, 2.323, 7.584], [4.572, 2.184, 7.868], [4.669, 7.226, 12.557], [8.938, 7.068, 8.525], [7.246, 3.088, 6.175], [4.482, 1.883, 6.279], [7.182, 4.684, 6.457], [7.626, 3.542, 11.888], [4.653, 0.206, 9.605], [0.291, 10.341, 7.938], [3.583, 8.041, 5.822], [9.866, 8.601, 6.232], [5.073, 6.066, 6.386], [10.054, 2.414, 5.876], [10.161, 4.21, 11.655], [2.198, 4.067, 11.84], [4.667, 1.776, 9.418], [3.452, 2.424, 10.282], [5.875, 2.416, 5.595], [7.478, 7.368, 6.423], [3.532, 6.531, 6.426], [8.811, 2.454, 8.506], [4.228, 8.59, 11.927], [6.568, 6.095, 6.96], [8.77, 3.712, 9.469], [0.934, 7.456, 16.433], [7.93, 6.46, 16.227], [2.935, 6.519, 7.946], [3.634, 4.986, 9.843], [10.207, 0.818, 5.538], [3.209, 9.513, 6.409], [4.936, 3.875, 11.915], [9.2, 9.682, 11.974], [3.619, 9.582, 14.823], [2.773, 9.327, 12.315], [8.943, 1.135, 9.398], [2.65, 5.409, 5.612], [6.499, 6.269, 8.581], [6.042, 2.309, 10.152], [4.184, 0.282, 6.034], [2.167, 3.931, 6.153], [1.125, 5.573, 9.888], [8.343, 9.506, 8.051], [10.048, 2.59, 7.486], [7.694, 6.843, 9.59], [6.066, 1.646, 12.784], [9.527, 10.202, 8.948], [8.235, 5.816, 10.751], [0.786, 3.398, 5.45], [3.577, 3.866, 11.029], [2.461, 9.962, 13.778], [9.881, 9.535, 10.387], [5.646, 8.685, 8.224], [1.005, 5.184, 11.527], [2.064, 4.099, 7.787], [4.408, 9.206, 8.98], [3.941, 8.338, 10.303], [1.741, 9.798, 5.814], [8.708, 4.306, 10.952], [8.673, 8.107, 7.256], [3.147, 9.31, 8.012], [1.035, 6.427, 12.43], [5.313, 9.784, 12.122], [6.559, 0.075, 12.748], [3.262, 2.797, 5.748], [2.335, 5.307, 8.858], [6.987, 7.914, 10.488], [10.084, 0.187, 12.877], [6.18, 2.828, 11.706], [9.088, 8.242, 12.581], [0.245, 10.005, 6.348], [3.535, 2.031, 22.607], [4.919, 2.094, 19.028], [8.76, 5.763, 14.967], [1.093, 2.03, 22.667], [1.738, 0.38, 18.642], [2.242, 3.78, 22.242], [8.742, 7.279, 20.653], [5.423, 0.224, 18.308], [-0.346, 5.529, 21.143], [8.783, 9.035, 22.603], [7.406, 5.188, 17.103], [8.849, 7.479, 17.1], [-0.317, 9.344, 18.95], [4.899, 8.866, 19.044], [7.377, 2.87, 15.596], [8.782, 2.034, 22.605], [6.341, 2.032, 22.66], [2.241, 0.28, 22.24], [6.022, 0.282, 20.842], [7.384, 1.775, 18.27], [7.488, 3.781, 22.234], [6.632, 3.357, 17.312], [1.093, 9.028, 22.666], [-0.344, 2.031, 21.137], [8.745, 0.288, 20.649], [9.044, 3.77, 15.235], [8.823, 0.389, 18.38], [3.435, 0.042, 17.651], [7.782, -0.012, 11.667], [7.095, 10.03, 14.128], [2.242, 7.278, 22.243], [1.054, 0.167, 16.767], [0.051, 0.525, 14.877], [4.904, 5.532, 21.133], [6.018, 3.782, 20.843], [7.489, 7.281, 22.235], [7.269, 9.655, 18.134], [0.566, 3.798, 18.492], [3.494, 0.282, 20.655], [8.986, 0.054, 16.238], [6.342, 5.532, 22.658], [3.535, 9.034, 22.612], [7.234, 9.466, 16.034], [3.493, 7.286, 20.656], [0.066, 7.448, 18.163], [7.491, 0.282, 22.232], [0.77, 0.281, 20.851], [-0.343, 9.029, 21.136], [4.705, 5.498, 18.985], [3.7, 3.75, 18.469], [-0.226, 1.801, 18.992], [4.904, 2.031, 21.134], [6.797, 7.483, 15.644], [10.172, 2.422, 14.386], [4.746, 3.462, 16.784], [0.768, 3.782, 20.856], [1.095, 5.529, 22.673], [3.538, 5.532, 22.609], [5.762, 0.216, 16.384], [6.343, 9.032, 22.661], [3.797, 7.52, 16.636], [2.05, 8.472, 18.495], [8.74, 3.788, 20.65], [3.491, 3.786, 20.653], [8.783, 5.531, 22.614], [-0.205, 5.608, 19.014], [0.77, 7.276, 20.854], [2.357, 8.892, 16.356], [4.904, 9.033, 21.137], [3.796, 7.291, 18.554], [1.165, 9.224, 14.508], [6.02, 7.283, 20.844], [-0.463, 3.718, 16.86], [6.838, 10.0, 9.686], [4.05, 1.415, 15.448], [2.021, 1.01, 13.933], [0.812, 2.165, 12.383], [4.771, 6.958, 14.716], [7.516, 7.378, 12.213], [1.144, 8.171, 11.099], [-0.049, 7.254, 14.187], [2.16, 2.363, 18.562], [2.161, 4.928, 18.048], [5.178, 6.896, 9.969]]}, "run_times": ["melt and quench of 2 cells with the learned potential PET-MAD, 64 runs (156 atoms): 2,071 to 7,393 s each on 4 vCPUs (AMD EPYC, Intel Xeon).", "r²SCAN relaxation, 126 runs (156 atoms): 105 to 1,042 s each on 16 vCPUs (AMD EPYC, Intel Xeon).", "HSE06 single point, 4 runs (156 atoms): 309 to 415 s each on 16 vCPUs (AMD EPYC)."]}